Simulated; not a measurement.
{"material": "amorphous Ge₂₁Sb₅Te₇₄", "family": "selector and phase-change alloys", "design": {"base": "Te", "second": "Sb", "second_percent": 5, "third": "Ge", "third_percent": 21, "fourth": null, "fourth_percent": 0}, "nominal_atomic_percent": {"Ge": 21.0, "Sb": 5.0, "Te": 74.0}, "method": "A learned potential (a NEP) cooled 6 melts of about 100 atoms (starting temperature 1200 K) at 0.7 K/ps, under 0.3 GPa, and another, PET-MAD, annealed them. r²SCAN+rVV10 then relaxed each glass's atoms and volume at 0 K. The melts were cooled under a load, which was chosen to bring six trial glasses near their measured densities. So fast a quench leaves more disorder than a real glass has, and the composition may really crystallise or unmix. VASP then calculated the cells in r²SCAN+rVV10 at one k-point, without spin. A cell counts as relaxed if no force is over 0.15 eV/Å. A learned potential proposes how the ions follow a strain or a field, and directions in which it slides are pinned. That can leave one cell's modulus a fifth too high. The moduli are Voigt's averages, an upper bound. Neighbours are counted within 0.4 Å of the sum of their covalent radii but not across four-membered rings, and their means are over the atoms. The mean bond length averages each kind of bond's median. The formation energy is from the elements' crystals and molecules, whose runs had their own cutoff and k-meshes, with no correction. The electrons' responses are plain r²SCAN's. The spectrum is of independent electrons on a finer mesh, with the empty bands raised by HSE06's shift. Tauc's line is fitted where α is 100,000 to 400,000 per cm. The index is at 1550 nm, from that spectrum alone. The index leaves out the defects' absorption, below the Tauc gap or under 0.25 eV in r²SCAN. A nearly gapless cell's index can be a fifth from the others'.", "check_against_measurements": {"summary": "Against measurements on chalcogenide films and glasses, this method's mean error, and its root-mean-square error in a change, were: density 3% low and 4% (32 cases, and 1 with no value); Young's modulus 14% low and 20% (32 cases); index 7% high and 11% (18 cases); dielectric constant κ 4% high and 24% (8 cases, and 2 with no value); Tauc gap 22% low and 29% (27 cases). Over amorphous materials of all sorts, they were 1% high and 2% for 50 bond lengths, and 1% high and 13% for 53 coordination numbers. Between like materials the Tauc gap did no better than predicting no change. There were too few cases to judge dielectric constant κ. No formation energy or thermal conductivity was compared.", "properties": {"density": {"bar": "met", "least_change_taken_as_resolved": "10%"}, "Young's modulus": {"bar": "missed, with an error in a change of 20%, against a bar of 13% and 44% for predicting no change", "least_change_taken_as_resolved": "22%"}, "refractive index": {"bar": "missed, with an error in a change of 11%, against a bar of 3.5% and 22% for predicting no change", "least_change_taken_as_resolved": "13%"}, "mean bond length": {"bar": "missed, with an error in a change of 2.7% among films, against a bar of 2% and 22% for predicting no change", "least_change_taken_as_resolved": "4%"}, "mean coordination number": {"bar": "missed, with an error in a change of 13% (15% among films), against a bar of 10% and 69% for predicting no change", "least_change_taken_as_resolved": "17%"}}, "failed": {"Tauc gap, between like materials": "an error in a change of 29%, against a bar of 9% and 24% for predicting no change"}}, "remarks": ["Tauc's line is fitted to the cells' mean r²SCAN spectrum of independent electrons, raised by that much, where α is 100,000 to 400,000 cm⁻¹."], "density_g_per_cm3": {"mean": 5.504, "standard_error": 0.023, "cells": 6}, "youngs_modulus_gpa": {"mean": 19.667, "standard_error": 0.495, "cells": 6}, "refractive_index": {"mean": 4.484, "standard_error": 0.106, "cells": 4}, "tauc_gap_ev": {"mean": 0.607, "standard_error": 0.036, "cells": 4}, "mean_coordination": {"mean": 2.603, "standard_error": 0.02, "cells": 6}, "mean_bond_length_angstrom": {"mean": 2.736, "standard_error": 0.007, "cells": 6}, "formation_energy_ev_per_atom": {"mean": 0.057, "standard_error": 0.002, "cells": 6}, "reuss_lower_bound_on_youngs_modulus_gpa": 17.543, "neighbours": {"Ge": {"Ge": {"number": 0.063, "median_distance_angstrom": 2.554}, "Te": {"number": 3.619, "median_distance_angstrom": 2.645}}, "Sb": {"Te": {"number": 3.433, "median_distance_angstrom": 2.931}}, "Te": {"Ge": {"number": 1.027, "median_distance_angstrom": 2.645}, "Sb": {"number": 0.232, "median_distance_angstrom": 2.931}, "Te": {"number": 0.982, "median_distance_angstrom": 2.837}}}, "spectrum": {"note": "Near and below the gap it includes the defect states that so fast a quench leaves.", "photon_energy_ev": [0.1, 0.6, 1.1, 1.6, 2.1, 2.6, 3.1, 3.6], "epsilon_2": [0.0, 8.064, 7.827, 14.061, 17.095, 17.027, 14.952, 12.542]}, "notes_on_the_results": {"remarks": ["Cell 1 gave no response to a field. Its gap in r²SCAN is under 0.25 eV, which is too narrow for a finite field.", "Cell 2 gave no response to a field. Its gap in r²SCAN is under 0.25 eV, which is too narrow for a finite field.", "Cell 3 gave no response to a field. Its gap in r²SCAN is under 0.25 eV, which is too narrow for a finite field.", "Cell 4 gave no response to a field. Its gap in r²SCAN is under 0.25 eV, which is too narrow for a finite field.", "HSE06's highest filled and lowest empty levels at Γ, which may be a defect's, lie 0.46, 0.15, 0.27, 0.27 eV apart in the cells. It puts the six levels on each side of the gap 0.28 eV further apart, on average, than r²SCAN does.", "The cells' own indices are 4.496, 4.719, 4.207, 4.509, and those cells' mean density is 5.514 g/cm³.", "These cells' mean spectrum absorbs at the index's wavelength (α is about 50,000 cm⁻¹), so that figure is the real part."]}, "run_times": ["melt and quench on a learned NEP in LAMMPS, and an anneal on PET-MAD-S 1.6, 6 runs (98 to 102 atoms): 662 to 1,082 s each on 4 vCPUs (AMD EPYC, Intel Xeon).", "r²SCAN+rVV10 relaxation in VASP, 6 runs (98 to 102 atoms): 725 to 3,496 s each on 16 vCPUs (AMD EPYC).", "a step, with no result, 4 runs: 120 to 151 s each on 16 vCPUs (AMD EPYC).", "r²SCAN+rVV10 elastic constants in VASP, 6 runs (98 to 102 atoms): 1,049 to 3,464 s each on 16 vCPUs (AMD EPYC, Intel Xeon).", "HSE06 levels in VASP, 4 runs (98 to 102 atoms): 194 to 358 s each on 16 vCPUs (AMD EPYC, Intel Xeon).", "r²SCAN optical spectrum in VASP, 4 runs (98 to 102 atoms): 432 to 881 s each on 16 vCPUs (AMD EPYC, Intel Xeon)."]}